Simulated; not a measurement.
{"formula": "YHf2Rh3", "space_group": "P4/mmm", "property": "relaxed structure and formation energy", "method": {"name": "r²SCAN", "program": "dft", "known_error": "On alloys and other crystals with few anions or none in our tests, it missed measured formation enthalpies by 0.05 eV per atom and volumes by 1.5% on average. Its competing phases and elements may have used any of our builds. Put on one zero, their energies agreed within 0.13 meV per atom in nine of ten, but about one magnetic run in fifty ended in another state."}, "notes": ["A learned potential took the relaxation's first steps, and DFT finished it. No distortion of lower symmetry was looked for, except any that an order of spins or orbitals brings, so the crystal may be unstable against one.", "The values with spin–orbit coupling rest on a further run, with no atom moved. All the others leave it out.", "The hull is built from a list of measured and predicted phases of these elements, in the same method. Most of those were relaxed by a learned potential and then loosely by DFT, which in a few left the potential's cell as it was.", "In our tests the cohesive energies of 22 transition metals missed by 0.4 eV per atom on average, and a compound carries its elements' errors in proportion.", "The states at the Fermi level are averaged over about 0.1 eV.", "A label such as Rh1 counts that element's sites, in the structure's order.", "The formation energy is relative to hcp Y (ferromagnetic in r²SCAN, unlike the real metal; the moments lower that metal by about 40 meV per Y atom), hcp Hf and fcc Rh.", "Our list of phases has no other structure of this formula, so none was compared."], "structure": {"cell": {"a": 3.242, "c": 10.45}, "sites": [["Y", "1a", 0, 0, 0], ["Hf", "2g", 0, 0, 0.3393], ["Rh", "1d", 0.5, 0.5, 0.5], ["Rh", "2h", 0.5, 0.5, 0.1999]], "relaxed_in": "r²SCAN", "before_relaxation": {"source": "a calculated one from the Alexandria database", "space_group": "P4/mmm", "cell": {"a": 3.279, "c": 10.349}, "sites": [["Y", "1a", 0, 0, 0], ["Hf", "2g", 0, 0, 0.3384], ["Rh", "1d", 0.5, 0.5, 0.5], ["Rh", "2h", 0.5, 0.5, 0.1969]]}}, "values": {"formation_energy_eV_per_atom": -0.912, "energy_above_hull_meV_per_atom": 10, "cohesive_energy_eV_per_atom": 6.44, "band_gap_eV": 0.0, "states_at_fermi_level_per_eV_per_atom": 0.75, "unenhanced_sommerfeld_coefficient_mJ_per_K2_per_mol_of_atoms": 1.77, "density_g_per_cm3": 11.41, "volume_Å3_per_atom": 18.31, "magnetic_order": "none", "formation_energy_with_spin_orbit_eV_per_atom": -0.916, "band_gap_with_spin_orbit_eV": 0.0, "states_at_fermi_level_with_spin_orbit_per_eV_per_atom": 0.76, "dimensions_of_bonding": 3, "is_polar": false, "nearest_neighbours_Å": {"Hf–Rh": 2.72, "Y–Rh": 3.1}, "neighbours": {"Y": "8 Rh at 3.10 Å, 4 Y at 3.24 Å and 2 Hf at 3.55 Å", "Hf": "8 Rh (4 at 2.72 and 4 at 2.84 Å), 5 Hf (4 at 3.24 and 1 at 3.36 Å) and 1 Y at 3.55 Å", "Rh1": "8 Hf at 2.84 Å and 6 Rh (2 at 3.14 and 4 at 3.24 Å)", "Rh2": "4 Hf at 2.72 Å, 4 Y at 3.10 Å and 5 Rh (1 at 3.14 and 4 at 3.24 Å)"}, "lowest_mixture_of_other_formulas": [{"formula": "HfRh", "space_group": "Cmcm", "share_of_atoms": 0.667, "formation_energy_eV_per_atom": -0.946, "structure_is_by_analogy": true}, {"formula": "YRh", "space_group": "Pm-3m", "share_of_atoms": 0.333, "formation_energy_eV_per_atom": -0.874, "structure_is_from": "the Materials Project"}], "energy_above_that_mixture_meV_per_atom": 10}, "notes_on_the_results": {"notes": ["The relaxed crystal is itself among the listed phases, one from Alexandria.", "No lower state came from starting with parallel or opposed spins."]}, "run_times": {"relaxation_and_ground_state": ["The learned potential PET-MAD, first guess at the structure, which DFT may not use (6 atoms): 11 s on 4 vCPUs (Intel Xeon).", "r²SCAN single point, 19 runs: from 7 s (6 atoms, 288 k-points, light settings) to 34 s (12 atoms, 144 k-points, spin-polarised, light settings) on 4 vCPUs (AMD EPYC), summing to 5.3 min.", "r²SCAN relaxation (6 atoms, 384 k-points, 6 steps): 20 s on 4 vCPUs (AMD EPYC).", "r²SCAN single point with band energies (6 atoms, 392 k-points, bands at 196 k-points): 20 s on 4 vCPUs (AMD EPYC).", "r²SCAN single point with density of states (6 atoms, 243 k-points, 1,944-point k-mesh for the density of states): 14 s on 4 vCPUs (AMD EPYC).", "r²SCAN+SOC single point with density of states (6 atoms, 243 k-points, 1,944-point k-mesh for the density of states): 19 s on 16 vCPUs (AMD EPYC).", "Together these used 31 vCPU-minutes."]}}